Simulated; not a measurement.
{"reaction": "[Fe(CN)₂(H₂O)₄] + CN⁻ ⇌ [Fe(CN)₃(H₂O)₃]⁻ + H₂O", "what": "Binding of CN⁻, to give Fe(II) with 3 × cyanide, at a net charge of −1", "ligand": {"name": "cyanide", "as_a_neutral_molecule": "HCN", "SMILES_without_its_movable_protons,_and_with_its_donors_numbered": "[C-:1]#[N:2]"}, "about": "An equilibrium in water at 25 °C and infinite dilution, of the sort that decides what wet etches, cleans and polishes dissolve and keep in solution. A complex here has one central atom, and is given in its lowest form found, with whatever number of bound waters that has. Ions and ligands are crossed to fill series, so many of these species would really precipitate, polymerise or react further, or form too slowly to be seen, and none of that is considered.", "series": ["Binding of CN⁻, to give M(II) with 3 × cyanide, at a net charge of −1", "Binding of L, with a charge of −1, to give Fe(II) with 3 × L, at a net charge of −1", "Binding of CN⁻, to give Fe(II) with n × cyanide, at a net charge of +2 − n"], "method": {"solvent": "There are two models of the water, both inside a continuum. The fuller one gives each solute 12 explicit outer waters, beyond any that are bound to its centre. The other has no outer waters. The continuum has no hydrogen bonds, and hydrates small or highly charged ions too weakly, so without outer waters a reaction that neutralises charge is often too favourable by many powers of ten.", "structures": "The learned potential OrbMol-v2, with a cheap continuum and corrections from DFT, searched the number of bound waters, the donors, the protons' places, the shape and the conformation. The lowest forms were then relaxed in B3LYP-D4 by PySCF, in C-PCM water with SMD's radii, with def2-SVP on H to F, def2-TZVP on heavier atoms (less the main groups' f functions), and diffuse functions on N, chalcogens and halogens. They were ranked by their free energy in ωB97M-V, the main method, less 8 kJ/mol for each bound water, which is our estimate of its gain from outer waters. The lowest was given outer waters, as were any close second and any likely form with one or two more bound waters, which may last only among outer ones. The lowest of those was then taken, by that method and the potential's vibrations, or by DFT's own where those were in doubt. It's used in every method. The model with no outer waters uses the form from which that cluster was begun, which needn't be its own lowest. Except under its clusters, a species is described below as it is with no outer waters.", "outer_waters": "The learned potential searched about 250 arrangements of the outer waters on that form, and B3LYP-D4 relaxed the whole of the likeliest cluster in which the solute keeps its protons and ligands. Its vibrations are from one-sided differences of DFT's forces, less the potential's estimate of their anharmonic error. A solute X has the chemical potential of X(H₂O)₁₂, less that of (H₂O)₁₂ at a twelfth of the liquid's concentration. One minimum so stands for the liquid's many arrangements. Bound waters may come off as it relaxes, which leaves more than 12 outer ones, and those further ones are subtracted at water's own chemical potential. The solute's conformation isn't searched again among the waters, so it may keep an inner hydrogen bond that they would really open. A free ligand, or an ion with only water's ligands, usually has the mean of two or three independent searches. Any CCSD(T) value with outer waters is ωB97M-V's, plus what CCSD(T) changes in the reaction without them, in which each proton is for this counted as H₃O⁺ less H₂O. There is none if a species has another form among the waters.", "free_energies": "All methods share the terms for nuclear motion: a rigid rotor with B3LYP-D4's unscaled harmonic vibrations, from differences of its forces, with Grimme's free-rotor entropy for modes under about 100 cm⁻¹. Small imaginary wavenumbers, which waters' nearly free turns often give, count as real. The terms include the spin's multiplicity and the symmetry number, which for a complex and its clusters is that of its donors on the nearest ideal polyhedron, halved if it's chiral and its ligand isn't. A linear complex has the whole molecule's, if that is larger. Other forms, conformers and orbital degeneracy aren't counted. Solutes are at 1 mol/L, and water is the pure liquid.", "stand_ins": "So it searched again, with a closed-shell element standing in for the centre, for the forms and outer waters of [Fe(CN)₃(H₂O)₃]⁻. DFT relaxed both results with the real element, and the second was taken if it was clearly lower or a new form.", "energies": "Final energies are single points by PySCF, in the def2-TZVPD basis with density fitting, in SMD's continuum of water at 25 °C, with SMD18's radii for Br and I and at least 2 Å for each metal. Elements past Kr have def2's scalar-relativistic core potentials, and there is no other relativity, no spin–orbit coupling and no counterpoise correction. The second continuum is C-PCM, with 1.2 times the van der Waals radii (1.32 Å for H, and at least 2.4 Å for metals) and no surface tensions. The values in a vacuum are on the same structures. There most ions with two or more negative charges don't bind their last electrons, which only the basis holds in. ωB97M-V was repeated in def2-QZVPPD, as a check of the basis. Psi4 repeated ωB97M-V as a second code, with PCMSolver's IEF-PCM on the same spheres, in the median of five tilings. It began from PySCF's orbitals in a small basis, and took from PySCF SMD's surface tensions and any core potentials' integrals. Open shells are unrestricted. Several fillings of the centre's open shell were tried where its levels lie close.", "water": "With outer waters, a water molecule's chemical potential is the step from (H₂O)₁₂ to (H₂O)₁₃, by the means of about 16 searches of each. Without them, it's that of one molecule in the continuum, at 55.34 mol/L.", "properties": "Charges, spins and Wiberg's bond orders are of ωB97M-V's orbitals in SMD, in intrinsic atomic orbitals that are built on the free atoms' Hartree–Fock orbitals. The frontier levels are that calculation's too, where the lowest empty one is often a diffuse state, and the dipole is about the centre of mass.", "tests": "Of 464 species that were searched again with twice the starts, 13 came out over 14 kJ/mol lower with outer waters, which is 2.5 powers of ten in a constant, and 13 as much higher. The largest fall was 25 kJ/mol. Of 925 searches of outer waters on ions that had several, 1 ended over 25 kJ/mol above their middle one, or the lower of two. Such a stray is left out, but wouldn't be noticed in a complex with a ligand, which nearly always has only one. In 189 reactions with no outer waters, ωB97M-V/def2-QZVPPD was 2.9 kJ/mol from the main method on average (4.2% of their free energies' mean size). In 189 reactions with no outer waters, ωB97M-V by Psi4 was 0.9 kJ/mol from the main method on average (1.3% of their free energies' mean size).", "runs": "The runs below include those on rival forms, whose warnings needn't apply to the forms that are used."}, "results": [{"model": "with 12 outer waters", "equation": "[Fe(CN)₂(H₂O)₄] + CN⁻ ⇌ [Fe(CN)₃(H₂O)₃]⁻ + H₂O", "known_error": "Against 553 binding constants that were measured, or follow from measured constants, ωB97M-V's values with 12 outer waters were 2.5 powers of ten off on average (50% of their mean size), with a mean error of +1.8. The other methods' average misses were: PBE0-D3(BJ) 3.3, r²SCAN-D4 2.9, CCSD(T) 2.5 (on 131). Between like-charged cases that differ only in the ion or the ligand, the 2741 changes were off by 67% of their measured mean size, and 92% of the 1754 of a power of ten or more had the right sign. Within one oxidation state, the 2708 changes were off by 67% of their measured mean size, and 92% of the 1736 of a power of ten or more had the right sign. The check of ωB97M-V, whose marks were 2 powers of ten, 50% and 85%, was missed. For the 270 with a ligand that we class, like this one, as binding by one donor, the mean error was +0.3, with a standard deviation of 1.9. For the 16 with this case's charges, the mean error was −0.1, with a standard deviation of 2.0. For the 8 with this ion, the mean error was +4.6, with a standard deviation of 3.8. For the 3 with this ligand, the mean error was +0.3.", "scatter": "Independent searches of one solute's outer waters scatter by about 6 kJ/mol, which here is a standard deviation of about 1.5 in the value.", "log₁₀ K of binding": {"ωB97M-V": 3.7, "PBE0-D3(BJ)": 4.9, "r²SCAN-D4": 5.2}, "agreement": "The 3 methods agree in sign, and span 1.5, or 41% of ωB97M-V's value. They share the structures and the model of the water, whose errors aren't in that spread."}, {"model": "with no outer waters", "equation": "[Fe(CN)₂(H₂O)₄] + CN⁻ ⇌ [Fe(CN)₃(H₂O)₃]⁻ + H₂O", "known_error": "Against 553 binding constants that were measured, or follow from measured constants, ωB97M-V's values with no outer waters were 9.3 powers of ten off on average (185% of their mean size), with a mean error of +9.3. The other methods' average misses were: PBE0-D3(BJ) 10.0, r²SCAN-D4 10.1, LC-ωPBE-D3(BJ) 10.4, CCSD(T) 9.1 (on 188). Between like-charged cases that differ only in the ion or the ligand, the 2741 changes were off by 121% of their measured mean size, and 93% of the 1754 of a power of ten or more had the right sign. Within one oxidation state, the 2708 changes were off by 120% of their measured mean size, and 93% of the 1736 of a power of ten or more had the right sign. The check of ωB97M-V, whose marks were 2 powers of ten, 50% and 85%, was missed. For the 270 with a ligand that we class, like this one, as binding by one donor, the mean error was +6.9, with a standard deviation of 5.1. For the 16 with this case's charges, the mean error was +8.7, with a standard deviation of 4.2. For the 8 with this ion, the mean error was +8.9, with a standard deviation of 8.7. For the 3 with this ligand, the mean error was +0.2.", "log₁₀ K of binding": {"ωB97M-V": 5.7, "PBE0-D3(BJ)": 6.9, "r²SCAN-D4": 6.7, "LC-ωPBE-D3(BJ)": 7.1}, "agreement": "The 4 methods agree in sign, and span 1.4, or 25% of ωB97M-V's value. They share the structures and the model of the water, whose errors aren't in that spread.", "in_another_continuum": {"ωB97M-V in C-PCM": 4.9}, "repeats": {"ωB97M-V": 5.66, "ωB97M-V/def2-QZVPPD": 5.28, "ωB97M-V by Psi4": 5.65}}], "free_energy's_parts_kJ_per_mol": {"ωB97M-V energy in a vacuum": -116.7, "ωB97M-V SMD solvation": 80.3, "B3LYP-D4 nuclear motion, with spin and symmetry": 4.0, "total with no outer waters": -32.3, "ωB97M-V change to the model with outer waters": 11.1, "total with 12 outer waters": -21.1}, "species": [{"species": "[Fe(CN)₂(H₂O)₄]", "spin": "quintet", "spins_tried": ["quintet", "singlet"], "ωB97M-V_⟨S²⟩": 6.011, "coordination_number": 6, "shape": "octahedral", "opposite_each_other": ["C of CN and C of CN", "H₂O and H₂O", "H₂O and H₂O"], "bonds_to_the_centre": [{"donor": "C of CN", "B3LYP-D4_lengths_Å": [2.144, 2.144], "ωB97M-V_bond_orders": [0.32, 0.32]}, {"donor": "H₂O", "B3LYP-D4_lengths_Å": [2.22, 2.221, 2.225, 2.233], "ωB97M-V_bond_orders": [0.13, 0.13, 0.12, 0.12]}], "ωB97M-V_charges_e": {"Fe": 1.35, "CN, on average": -0.83, "H₂O, on average": 0.08}, "ωB97M-V_spin_on_the_centre": 3.79, "most_positive_proton": {"on": "O", "ωB97M-V_charge_e": 0.429, "B3LYP-D4_bond_length_Å": 0.971}, "ωB97M-V_levels_eV": {"highest filled": -8.646, "lowest empty": 0.676}, "ωB97M-V_dipole_D": 3.47, "ωB97M-V_SMD_solvation_energy_kJ_per_mol": -161.3, "B3LYP-D4_zero_point_energy_kJ_per_mol": 290.5, "symmetry_number": 8, "searched": {"relaxations by the learned potential": 1056, "constitutions ranked by DFT": 135, "forms that DFT began to relax": 20}, "other_forms": [{"form": "[Fe(CN)₂(H₂O)₃]", "spin": "quintet", "shape": "trigonal bipyramidal", "donors": {"C of CN": 2, "H₂O": 3}, "free_energy_above_it_with_no_outer_waters_kJ_per_mol": {"ωB97M-V": -2.3, "PBE0-D3(BJ)": -8.5, "r²SCAN-D4": -6.6, "LC-ωPBE-D3(BJ)": -10.1}}, {"form": "[Fe(CN)₂(H₂O)₄]", "spin": "singlet", "shape": "octahedral", "donors": {"C of CN": 2, "H₂O": 4}, "free_energy_above_it_with_no_outer_waters_kJ_per_mol": {"ωB97M-V": 58.6, "PBE0-D3(BJ)": 89.6, "r²SCAN-D4": 26.1, "LC-ωPBE-D3(BJ)": 60.0}}], "forms_compared_with_outer_waters": {"about": "Each is from its own search, and as DFT left it. Their free energies are by ωB97M-V and the learned potential's vibrations, and are unsure by about 10 kJ/mol. ", "forms": [{"form": "[Fe(CN)₂(H₂O)₄]", "spin": "quintet", "shape": "octahedral", "donors": {"C of CN": 2, "H₂O": 4}, "free_energy_kJ_per_mol": 0}, {"form": "[Fe(CN)₂(H₂O)₃]", "spin": "quintet", "shape": "trigonal bipyramidal", "donors": {"C of CN": 2, "H₂O": 3}, "free_energy_kJ_per_mol": 21}]}, "its_clusters_with_outer_waters": [{"hydrogen_bonds_given_to_the_outer_waters": 8, "hydrogen_bonds_taken_from_them": 5, "ωB97M-V_charge_on_them_e": 0.28, "B3LYP-D4_bonds_to_the_centre_Å": {"C of CN": [2.15, 2.166], "H₂O": [2.18, 2.201, 2.205, 2.322]}, "ωB97M-V_chemical_potential_less_that_with_no_outer_waters_kJ_per_mol": -22.7}]}, {"species": "CN⁻", "spin": "singlet", "ωB97M-V_most_negative_donor's_charge_e": -0.61, "ωB97M-V_levels_eV": {"highest filled": -9.935, "lowest empty": 2.224}, "ωB97M-V_dipole_D": 0.54, "ωB97M-V_SMD_solvation_energy_kJ_per_mol": -266.2, "B3LYP-D4_zero_point_energy_kJ_per_mol": 12.9, "symmetry_number": 1, "searched": {"relaxations by the learned potential": 88, "constitutions ranked by DFT": 1, "forms that DFT began to relax": 4}, "its_clusters_with_outer_waters": [{"hydrogen_bonds_given_to_the_outer_waters": 0, "hydrogen_bonds_taken_from_them": 3, "ωB97M-V_charge_on_them_e": -0.23, "ωB97M-V_chemical_potential_less_that_with_no_outer_waters_kJ_per_mol": -8.0}, {"hydrogen_bonds_given_to_the_outer_waters": 0, "hydrogen_bonds_taken_from_them": 3, "ωB97M-V_charge_on_them_e": -0.22, "ωB97M-V_chemical_potential_less_that_with_no_outer_waters_kJ_per_mol": -2.8}, {"hydrogen_bonds_given_to_the_outer_waters": 0, "hydrogen_bonds_taken_from_them": 5, "ωB97M-V_charge_on_them_e": -0.25, "ωB97M-V_chemical_potential_less_that_with_no_outer_waters_kJ_per_mol": -12.7}]}, {"species": "[Fe(CN)₃(H₂O)₃]⁻", "spin": "quintet", "spins_tried": ["quintet", "singlet"], "ωB97M-V_⟨S²⟩": 6.011, "coordination_number": 6, "shape": "octahedral", "opposite_each_other": ["C of CN and C of CN", "C of CN and H₂O", "H₂O and H₂O"], "bonds_to_the_centre": [{"donor": "C of CN", "B3LYP-D4_lengths_Å": [2.16, 2.161, 2.179], "ωB97M-V_bond_orders": [0.3, 0.3, 0.3]}, {"donor": "H₂O", "B3LYP-D4_lengths_Å": [2.259, 2.267, 2.339], "ωB97M-V_bond_orders": [0.11, 0.11, 0.1]}], "ωB97M-V_charges_e": {"Fe": 1.3, "CN, on average": -0.84, "H₂O, on average": 0.07}, "ωB97M-V_spin_on_the_centre": 3.75, "most_positive_proton": {"on": "O", "ωB97M-V_charge_e": 0.427, "B3LYP-D4_bond_length_Å": 0.971}, "ωB97M-V_levels_eV": {"highest filled": -8.429, "lowest empty": 0.798}, "ωB97M-V_dipole_D": 15.17, "ωB97M-V_SMD_solvation_energy_kJ_per_mol": -316.4, "B3LYP-D4_zero_point_energy_kJ_per_mol": 244.1, "symmetry_number": 2, "searched": {"relaxations by the learned potential": 2640, "constitutions ranked by DFT": 245, "forms that DFT began to relax": 51}, "other_forms": [{"form": "[Fe(CN)₃(H₂O)₂]⁻", "spin": "quintet", "shape": "trigonal bipyramidal", "donors": {"C of CN": 3, "H₂O": 2}, "free_energy_above_it_with_no_outer_waters_kJ_per_mol": {"ωB97M-V": -5.7, "PBE0-D3(BJ)": -14.1, "r²SCAN-D4": -14.4, "LC-ωPBE-D3(BJ)": -15.1}}, {"form": "[Fe(CN)₃(H₂O)₃]⁻", "spin": "singlet", "shape": "octahedral", "donors": {"C of CN": 3, "H₂O": 3}, "free_energy_above_it_with_no_outer_waters_kJ_per_mol": {"ωB97M-V": 19.5, "PBE0-D3(BJ)": 33.2, "r²SCAN-D4": -47.9, "LC-ωPBE-D3(BJ)": 3.1}}], "B3LYP-D4_harmonic_wavenumbers_cm⁻¹": "51 58 60 73 88 97 100 106 108 125 146 158 161 182 230 231 233 261 265 274 279 304 307 312 314 347 352 462 486 513 1569 1573 1578 2208 2209 2213 3754 3755 3758 3834 3835 3837", "B3LYP-D4_atoms_Å": "Fe 0.000 0.000 0.000; C 0.394 1.681 1.297; N 0.564 2.602 2.002; C 0.052 -1.819 -1.165; N 0.038 -2.803 -1.802; C -1.850 0.775 -0.849; N -2.832 1.201 -1.326; O -1.111 -1.056 1.659; O 1.336 0.958 -1.561; O 1.959 -0.860 0.946; H 2.448 -1.458 0.358; H 2.000 1.580 -1.221; H -0.830 -0.787 2.549; H 1.832 0.330 -2.110; H 2.602 -0.183 1.210; H -1.015 -2.021 1.643", "forms_compared_with_outer_waters": {"about": "Each is from its own search, and as DFT left it. Their free energies are by ωB97M-V and the learned potential's vibrations, and are unsure by about 10 kJ/mol. ", "forms": [{"form": "[Fe(CN)₃(H₂O)₃]⁻", "spin": "quintet", "shape": "octahedral", "donors": {"C of CN": 3, "H₂O": 3}, "free_energy_kJ_per_mol": 0}, {"form": "[Fe(CN)₃(H₂O)₂]⁻", "spin": "quintet", "shape": "trigonal bipyramidal", "donors": {"C of CN": 3, "H₂O": 2}, "free_energy_kJ_per_mol": 23}, {"form": "[Fe(CN)₃(H₂O)₃]⁻", "spin": "singlet", "shape": "octahedral", "donors": {"C of CN": 3, "H₂O": 3}, "free_energy_kJ_per_mol": 23}]}, "its_clusters_with_outer_waters": [{"hydrogen_bonds_given_to_the_outer_waters": 6, "hydrogen_bonds_taken_from_them": 5, "ωB97M-V_charge_on_them_e": 0.04, "B3LYP-D4_bonds_to_the_centre_Å": {"C of CN": [2.181, 2.184, 2.189], "H₂O": [2.171, 2.204, 2.365]}, "ωB97M-V_chemical_potential_less_that_with_no_outer_waters_kJ_per_mol": -28.4}], "the_first_cluster's_B3LYP-D4_atoms_Å": "Fe 0.000 0.000 0.000; C 0.038 1.557 1.530; N 0.127 2.355 2.386; C 0.166 -1.720 -1.330; N 0.190 -2.658 -2.032; C -1.879 0.693 -0.883; N -2.881 1.073 -1.357; O -1.012 -1.343 1.425; O 1.240 1.163 -1.350; O 2.054 -0.632 0.987; H 2.594 -1.253 0.441; H 1.679 1.961 -0.969; H -0.963 -1.008 2.353; H 1.969 0.614 -1.740; H 2.642 0.155 1.137; H -0.585 -2.230 1.465; O -0.553 -0.449 4.019; H -0.374 0.482 3.805; H 0.326 -0.890 3.956; O 3.584 -2.366 -0.504; H 3.164 -3.255 -0.327; H 4.492 -2.432 -0.171; O -5.246 1.979 -2.530; H -5.228 1.675 -3.450; H -4.401 1.645 -2.137; O 1.023 -5.274 -2.304; H 1.631 -5.347 -3.054; H 0.693 -4.338 -2.329; O 3.235 -0.377 -2.390; H 3.345 -1.153 -1.792; H 2.961 -0.752 -3.241; O 2.566 2.288 3.907; H 1.669 2.339 3.509; H 2.520 1.536 4.518; O 2.558 3.332 -0.289; H 2.061 3.971 0.283; H 3.081 3.869 -0.902; O 2.374 -4.696 0.069; H 1.659 -4.400 0.677; H 1.913 -4.980 -0.755; O 0.439 -3.701 1.829; H -0.044 -4.381 2.324; H 0.952 -3.194 2.505; O 3.686 1.481 1.458; H 3.367 2.175 0.837; H 3.377 1.777 2.344; O 1.098 4.883 1.428; H 0.703 4.112 1.892; H 1.650 5.320 2.095; O 1.736 -1.840 3.361; H 1.937 -1.355 2.512; H 2.582 -1.946 3.820"}], "run_times": ["a search by a learned potential (OrbMol-v2, with a cheap continuum), with single points by B3LYP-D4 in C-PCM water in PySCF, 4 runs (2 to 17 atoms): 18 to 361 s each on 8 vCPUs (AMD EPYC).", "relaxation of the likeliest forms by B3LYP-D4 in C-PCM water, in PySCF, 11 runs (13 to 17 atoms): 126 to 1,458 s each on 8 vCPUs (AMD EPYC, Intel Xeon).", "a search by a learned potential (OrbMol-v2, with a cheap continuum), with single points and forces by B3LYP-D4 in C-PCM water in PySCF, 4 runs (17 atoms): 586 to 868 s each on 8 vCPUs (AMD EPYC).", "relaxation of the likeliest forms by B3LYP-D4 in C-PCM water, in PySCF, 2 runs (2 to 3 atoms): 17 to 29 s each on 4 vCPUs (AMD EPYC).", "vibrations by B3LYP-D4 in C-PCM water, in PySCF, 2 runs (2 to 3 atoms): 5 to 7 s each on 4 vCPUs (AMD EPYC).", "def2-TZVPD single points in PySCF, in four functionals in SMD water, and in ωB97M-V also in C-PCM and a vacuum, 23 runs (2 to 17 atoms): 11 to 822 s each on 4 vCPUs (AMD EPYC, Intel Xeon).", "vibrations by B3LYP-D4 in C-PCM water, in PySCF, 6 runs (13 to 17 atoms): 216 to 437 s each on 16 vCPUs (AMD EPYC).", "a search of outer waters by a learned potential (OrbMol-v2, with a cheap continuum), 8 runs (38 to 53 atoms): 283 to 884 s each on 32 vCPUs (AMD EPYC, Intel Xeon).", "relaxation with outer waters by B3LYP-D4 in C-PCM water, in PySCF, 10 runs (38 to 53 atoms): 224 to 4,051 s each on 16 vCPUs (AMD EPYC, Intel Xeon).", "def2-TZVPD single points in PySCF, in three functionals in SMD water, 3 runs (49 to 53 atoms): 1,324 to 1,649 s each on 16 vCPUs (AMD EPYC).", "vibrations with outer waters by B3LYP-D4 in C-PCM water, in PySCF, 9 runs (38 to 53 atoms): 590 to 2,535 s each on 32 vCPUs (AMD EPYC, Intel Xeon).", "def2-TZVPD single points in PySCF, in three functionals in SMD water, 3 runs (38 atoms): 683 to 754 s each on 8 vCPUs (AMD EPYC).", "a search by a learned potential (OrbMol-v2, with a cheap continuum), with single points by B3LYP-D4 in C-PCM water in PySCF, 2 runs (16 atoms): 143 to 217 s each on 16 vCPUs (AMD EPYC, Intel Xeon).", "a search by a learned potential (OrbMol-v2, with a cheap continuum), with single points and forces by B3LYP-D4 in C-PCM water in PySCF, 4 runs (16 atoms): 292 to 684 s each on 16 vCPUs (AMD EPYC, Intel Xeon).", "a search by a learned potential (OrbMol-v2, with a cheap continuum and a closed-shell stand-in for the centre), with single points by B3LYP-D4 in C-PCM water in PySCF, 2 runs (16 atoms): 154 to 238 s each on 16 vCPUs (AMD EPYC).", "a search by a learned potential (OrbMol-v2, with a cheap continuum and a closed-shell stand-in for the centre), with single points and forces by B3LYP-D4 in C-PCM water in PySCF, 4 runs (16 atoms): 305 to 1,219 s each on 16 vCPUs (AMD EPYC).", "a search of outer waters by a learned potential (OrbMol-v2, with a cheap continuum), with a closed-shell stand-in for the centre, 3 runs (49 to 52 atoms): 1,023 to 1,154 s each on 32 vCPUs (AMD EPYC).", "def2-TZVPD single points in PySCF, in three functionals in SMD water, 2 runs (52 atoms): 810 to 1,120 s each on 32 vCPUs (AMD EPYC, Intel Xeon).", "relaxation with outer waters by B3LYP-D4 in C-PCM water, in PySCF (52 atoms): 1,031 s on 32 vCPUs (Intel Xeon).", "ωB97M-V/def2-QZVPPD single point in SMD water, in PySCF, 2 runs (16 to 17 atoms): 281 to 293 s each on 8 vCPUs (AMD EPYC).", "ωB97M-V/def2-QZVPPD single point in SMD water, in PySCF, 2 runs (2 to 3 atoms): 8 to 9 s each on 4 vCPUs (AMD EPYC, Intel Xeon)."]}